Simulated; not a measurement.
{"formula": "CsCeS2Cl", "space_group": "P2_1/m", "property": "band gap", "method": {"name": "HSE06, without phonons or spin–orbit coupling, but for the values that name the coupling", "program": "dft", "known_error": "In our three tests on gaps that end in an empty f level, HSE06 without spin–orbit coupling lay 0 to 1.1 eV above the measured optical gap."}, "notes": ["HSE06's band edges were sought on its k-mesh, at points where the ground state's bands lie at or near their edges, and where its own levels pointed to a narrower gap. So a place that symmetry doesn't fix is usually taken from those bands, and is only rough.", "Coordinates of k are in the reciprocal axes of the conventional cell."], "caution": "The crystal's structure or ground state is in some doubt; see the notes after the results.", "structure": {"cell": {"a": 8.644, "b": 4.109, "c": 9.373, "beta": 98.68}, "sites": [["Cs", "2e", 0.1663, 0.25, 0.2878], ["Ce", "2e", 0.672, 0.25, 0.1373], ["S", "2e", 0.1444, 0.25, 0.9027], ["S", "2e", 0.54, 0.25, 0.8477], ["Cl", "2e", 0.7798, 0.25, 0.4198]], "relaxed_in": "r²SCAN+rVV10", "starting_structure": "a calculated one from the Alexandria database"}, "values": {"band_gap_eV": 2.32, "gap_type": "indirect", "valence_top_at": "zone-boundary point k = (0.5, 0, 0)", "conduction_bottom_at": "zone-boundary point k = (0, 0.5, 0.5)", "least_direct_gap_eV": 2.48, "least_direct_gap_at": "near k = (0.42, 0.37, 0.33)", "band_gap_with_spin_orbit_eV": 2.23}, "ground_state": {"method": "r²SCAN+rVV10", "program": "dft", "energy_above_hull_meV_per_atom": 113, "band_gap_eV": 1.38, "magnetic_order": "none"}, "notes_on_the_results": {"notes": ["The gap with spin–orbit coupling is HSE06's, less the 0.09 eV that the coupling takes from the gap in r²SCAN on this structure.", "The remaining notes are on the crystal's structure and ground state.", "The crystal's relaxation moved far from the starting structure."]}, "run_times": {"this_property": ["HSE06 single point with band energies (10 atoms, 48 k-points, bands at 6 k-points): 3.2 min on 16 vCPUs (Intel Xeon).", "r²SCAN single point, 2 runs (10 atoms): 18 s (36 k-points) and 32 s (120 k-points) on 4 vCPUs (Intel Xeon).", "r²SCAN single point with band energies (10 atoms, 36 k-points, bands at 85 k-points): 10 s on 16 vCPUs (Intel Xeon).", "r²SCAN single point with band energies, 2 runs (10 atoms, 36 k-points): 21 s (bands at 11 k-points) and 29 s (bands at 32 k-points) on 4 vCPUs (Intel Xeon).", "r²SCAN+SOC single point with band energies (10 atoms, 36 k-points, with a search for the band edges over many further k-points): 15 s on 16 vCPUs (Intel Xeon).", "Together these used 65 vCPU-minutes.", "Of these, the runs added for a study of the band edges with spin–orbit coupling (methods run: r²SCAN, r²SCAN+SOC) used 13 vCPU-minutes.", "A calculation may also rest on runs that weren't added for it."]}}